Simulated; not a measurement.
{"formula": "TiMnCu4Zn2", "space_group": "P4/mmm", "property": "magnetocrystalline anisotropy and orbital moments", "method": {"name": "r²SCAN with spin–orbit coupling, in the projected form, by second variation, summed by tetrahedra", "program": "dft", "known_error": "On 20 ferromagnetic metals in our tests, given their measured structures and orders, it had the measured easy direction for 16 and the anisotropy constant within a factor of two for 10, but another order can reverse its sign. r²SCAN has no unique form for spins that can tilt. On 60 random magnets with small cells, in the DFT code but with smearing, older PAW data and coarser k-meshes, the spin–orbit part in its multicollinear form, which we trust less, differed from the projected form's by a median of 21%, and had the other sign for 6. In the projected form, second variation came within 10% of self-consistent runs for 56 of the 58 of those that had both."}, "notes": ["The anisotropy is for 0 K, and includes the dipolar energy. We haven't tested the orbital moments against measurements.", "The remaining notes are on the crystal's structure and ground state.", "r²SCAN can give a metal moments that are too large, or that the real one lacks, and can choose the wrong order."], "values": {"anisotropy_constant_MJ_per_m3": -0.18, "anisotropy_energy_meV_per_magnetic_atom": -0.12, "easy_plane_at_right_angles_to": "c", "direction_is_clear_of_the_k_point_error": true, "orbital_moments_μB": {"spins along c": {"Mn": 0.007, "Cu": 0.002}, "spins along a": {"Mn": 0.009, "Cu": 0.003}}}, "structure": {"cell": {"a": 4.233, "c": 5.789}, "sites": [["Ti", "1a", 0, 0, 0], ["Mn", "1d", 0.5, 0.5, 0.5], ["Cu", "4i", 0, 0.5, 0.2499], ["Zn", "1b", 0, 0, 0.5], ["Zn", "1c", 0.5, 0.5, 0]], "relaxed_in": "r²SCAN", "starting_structure": "a calculated one from the Open Quantum Materials Database"}, "ground_state": {"method": "r²SCAN", "program": "dft", "energy_above_hull_meV_per_atom": 38, "magnetic_order": "antiferromagnetic"}, "notes_on_the_results": {"notes": ["In the calculated order, spins are parallel out to 4.23 Å, and opposed in all of the Mn–Mn pairs at 5.79 Å and in none at 5.99 Å. The real crystal's pattern can be another.", "Spin–orbit coupling is added to the collinear state by second variation. In r²SCAN the spin moments within atomic spheres are Mn ±3.86 μB.", "The spins lie in the plane at right angles to c. Along c they cost 0.117 meV per magnetic atom more, so K = −0.181 MJ/m³, to within about 0.008 from the k-points and how they are summed.", "In meV per magnetic atom, the energy along a less that along c is made of −0.055 from spin–orbit coupling in second variation with smearing, +0.010 from removing the smearing and −0.072 from the dipolar fields between the atoms (without a sample's shape). Half the change in each element's spin–orbit energy is Ti +0.014, Mn −0.041, Cu −0.032, Zn +0.004. That splits what two elements cause together equally between them, and would add up to the first part if second order were exact.", "Orbital moments are means over a site's atoms, projected on orthogonalised (Löwdin) atomic orbitals, in second variation, and positive where parallel to the atom's spin.", "The dipolar part is summed over the spin density of the run without spin–orbit coupling. It leaves out each atom's field on itself, taking an atom to be all the points that lie nearest to it. With touching spheres as the atoms, it would be −0.071 meV per magnetic atom, in place of −0.072.", "In its projected form, r²SCAN sees the spin density only along the direction that is being tested, so a tilt of the spins away from that direction has no exchange field.", "The finest k-mesh has 1,600 points. The directions' energies are summed on it by tetrahedra, which have no smearing but converge more slowly with the k-mesh. The density, the spin and orbital moments and the elements' shares have a Gaussian smearing of 0.1 eV. The PAW data and the cutoff, of 528 eV, are the defaults of the DFT code."]}, "run_times": {"this_property": ["r²SCAN single point (16 atoms, 200 k-points, spin-polarised): 52 s on 8 vCPUs (Intel Xeon).", "NumPy and SciPy, dipolar sum over the spin density: 13 s on 8 vCPUs (Intel Xeon).", "r²SCAN single point with force-theorem magnetic anisotropy, continued from the converged state (16 atoms, 200 k-points, 1,600-point k-mesh for the non-self-consistent bands, spin-polarised): 9.8 min on 8 vCPUs (Intel Xeon).", "Together these used 87 vCPU-minutes."]}}